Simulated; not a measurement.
{"formula": "NaF", "space_group": "Fm-3m", "property": "sound speeds, the Debye temperature, and rough estimates of the thermal conductivity", "method": {"name": "Christoffel's equation for sound, starting from the crystal as relaxed in vdW-DF2", "program": "VASP 6.6.1", "run_in": "vdW-DF2", "by_quantity": ["Debye temperature, longitudinal speed of sound, transverse speed of sound: vdW-DF2, from the elastic constants"], "in_general": "The elastic constants, from strained cells in the ground state's own method, give the speeds and the Debye temperature. Cahill's model gives the conductivity of a glass, and Slack's formula a rough one for the crystal, with no scattering calculated and the anharmonicity guessed from Poisson's ratio. In our test on 51 measured crystals, with r²SCAN's elastic constants, Slack's was typically off by a factor of 2.6, either way. The ground state's own program gives the stresses. Our own scripts fit the elastic constants to them, and apply the published formulas."}, "values": {"longitudinal_sound_speed_of_a_polycrystal_in_km/s": 5.87, "shear_sound_speed_of_a_polycrystal_in_km/s": 3.47, "Debye_mean_of_the_sound_speeds_in_km/s": 3.83, "highest_sound_speed_in_any_direction_in_km/s": 6.24, "lowest_sound_speed_in_any_direction_in_km/s": 3.19, "acoustic_impedance_of_a_polycrystal_in_MRayl": 16.0, "Debye_temperature_from_the_elastic_constants_in_K": 488, "least_lattice_thermal_conductivity_at_300_K_by_Cahill's_model_in_W/(m_K)": 1.12, "lattice_thermal_conductivity_at_300_K_by_Slack's_formula_in_W/(m_K)": 19.3}, "structure": {"cell": {"a": 4.675}, "sites": [["Na", "4a", 0, 0, 0], ["F", "4b", 0.5, 0.5, 0.5]], "relaxed_in": "vdW-DF2", "starting_structure": "a measured one from the Crystallography Open Database"}, "notes_on_the_results": {"notes": ["Sound, from the elastic constants by VASP's vdW-DF2: in a polycrystal 5.87 km/s lengthwise and 3.47 in shear, from a bulk modulus of 50.2 GPa, a shear modulus of 32.9 GPa and a density of 2.73 g/cm³. Its acoustic impedance is 16.0 MRayl.", "The three waves' speeds in km/s are 6.24, 3.19 and 3.19 along a. Over all directions they range from 3.19 to 6.24.", "Debye temperature: 488 K, from a mean speed of 3.83 km/s, which is over the single crystal's directions and weights the slowest waves most.", "Cahill's model gives 1.12 W/(m K) at 300 K for the conductivity that its lattice would have as a glass, which is roughly the least that it could have.", "Slack's formula gives 19 W/(m K) at 300 K, for 2 atoms in the primitive cell and a Grüneisen parameter of 1.41, which is only guessed from Poisson's ratio, 0.23. No scattering of phonons was calculated."]}, "run_times": {"this_calculation": ["The learned potential PET-OMat, finite-difference Hessian to precondition DFT's relaxation, 2 runs (2 atoms): 1 s each on 4 vCPUs (AMD EPYC).", "VASP, vdW-DF2 relaxation in a fixed cell for the elastic constants, 2 runs (2 atoms, 9×9×9 k-mesh, 1 step): 12 to 15 s each on 16 vCPUs (AMD EPYC).", "Together these used 7.3 vCPU-minutes."]}}